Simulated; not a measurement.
{"property": "adsorption energy", "adsorbate": "NH3", "adsorbate_name": "ammonia", "adsorbate_formula": "H3N", "surface": "bare ZrN(100)", "series": ["Adsorption of the hydrides of C, N, O and F on bare ZrN(100), changing the element", "Adsorption of NHx on bare ZrN(100), changing the number of H", "Adsorption of NH3 on the bare (100) faces of cubic nitrides and carbides, changing the compound"], "definition": "The energy of the slab with one adsorbate, less those of the relaxed clean slab and the free adsorbate, so that a negative one means binding. It has no zero-point, thermal or spin–orbit term.", "method": "Plane-wave PAW DFT, with a dipole correction and Gaussian smearing of 0.2 eV, extrapolated to none. r²SCAN+rVV10 relaxed the slabs at a cutoff of 570 eV with a shifted 2×2 mesh, and their energies are single points with a Γ-centred 3×3 mesh. rev-vdW-DF2, vdW-DF2 and RPBE each relaxed the lowest structure and its references again, with no search of its own (so a looser form may be lower in it) and with the slab scaled to its own lattice, at 510 eV (570 for vdW-DF2). The free adsorbate is in a box, at Γ with 0.01 eV of smearing. The DFT code's cutoffs are the middle of a smooth edge, and its single points have its search for lower electronic states. The slab's runs have no spin.", "slab": "The slab was cut from the bulk crystal, with 4 atomic layers. The lowest 2 are held at the bulk's places. Its cell has 52 Zr and 52 N, and one adsorbate on one side, which is 0.73 per nm².", "search": "The learned potential PET-MAD with D3 and another learned potential proposed poses from 208 starts and 48 further moves. DFT took a few steps in 4 trials, and went on to relax 2. The search was for the whole molecule, and didn't look for its reactions, whose products may lie much lower. Starts were put in contact, so a barrier may lie between the gas and a structure here.", "known_errors": "Against 5 measured energies of small molecules on RuO₂, IrO₂ and TiN, r²SCAN+rVV10 failed our check. It missed them by 0.47 eV on average (41% of their mean), mostly binding too strongly. The other methods' errors in the energies were 31% in rev-vdW-DF2, 17% in vdW-DF2 and 36% in RPBE. Against the RPA on its own structures, on Cu, Ru, Mo and TiN, r²SCAN+rVV10 bound molecules more strongly by 0.42 eV on average (44%, in 38 cases), and atoms and radicals by 0.45 eV (12%, in 17). rev-vdW-DF2 did so by 21% and 13%. In 70 random cases, two searches that were at least as thorough as this one differed by over 0.05 eV in five (by up to 1.2 eV, or about 50%), and in a sixth only one of them found a minimum with the molecule whole. So a lower structure is missed in a few per cent or more. In 25 cases, 1.3 to 2 times the area moved the energy by 0.02 eV on average (1%), and 0.19 at most. On ten metallic faces two more held layers moved CO's and O's energies by 0.06 eV on average (2%), and by 0.13 at most.", "doubts": ["Some of these results are doubtful; see the notes after them."], "adsorption_energy_eV": {"r²SCAN+rVV10": -1.02, "rev-vdW-DF2": -0.95, "vdW-DF2": -0.93, "RPBE": -0.51}, "agreement": "The 4 functionals agree on the sign. They span 0.51 eV, or 50% of r²SCAN+rVV10's value.", "log10_of_the_desorption_rate_per_s": {"about": "Only an estimate, which takes the binding energy for the barrier. Its prefactor of 1e15 per second is assumed, and could be off by two or three powers of ten. Each 0.1 eV of error in the energy is about another, and r²SCAN+rVV10 mostly binds too strongly, so the true rate is probably higher, and may lie outside the range. A reaction may come first.", "150 °C": {"r²SCAN+rVV10": 3, "range_over_the_functionals": [3, 9]}, "300 °C": {"r²SCAN+rVV10": 6, "range_over_the_functionals": [6, 11]}}, "in_r²SCAN+rVV10": {"geometry": {"about": "A bond here is a distance within 0.4 Å of the sum of two covalent radii, or 0.3 Å with H.", "binding": "Its N is bonded to 1 Zr of the surface.", "bonds_to_the_surface": {"adsorbate N (which had bonds to 3 H) to surface Zr (which had 5 N among its neighbours)": {"ang": [2.44], "bond_index_ICOBI": [0.32]}}, "height_of_its_lowest_N_over_the_outermost_N_and_Zr_ang": 2.44, "its_most_changed_bonds_free_and_adsorbed_ang": {"N–H": [[1.013, 1.016], [1.013, 1.016], [1.013, 1.015]]}, "angles_free_and_adsorbed_deg": {"at its bonded N": [[106.4, 106.5, 106.5], [107.4, 107.8, 108.0]]}, "largest_move_in_the_slab_but_for_H_ang": {"Zr": 0.07}, "shortest_distance_to_its_periodic_images_ang": 10.05}, "parts_of_the_energy_eV": {"straining_the_slab": 0.05, "straining_the_adsorbate": 0.0, "joining_the_two_in_those_shapes": -1.07}, "rVV10's_term_within_the_whole_eV": -0.17, "bader_charges_e": {"net_on_the_adsorbate's_atoms": -0.01, "at_its_closest_bonds_before_and_after": {"adsorbate N (which had bonds to 3 H)": [-1.05, -1.15], "surface Zr (which had 5 N among its neighbours)": [1.99, 2.09]}}, "dipole_of_the_free_adsorbate_debye": 1.5, "work_function_clean_and_covered_eV": [2.3, 2.08], "d_band_centre_of_the_clean_site_from_the_fermi_level_eV": {"Zr": 1.4}, "vibrations": {"about": "Harmonic and unscaled. The slab is fixed. Modes against the surface are rough, and those under 100 cm⁻¹ aren't listed.", "free_per_cm": [3594, 3594, 3467, 1668, 1667, 1039], "adsorbed_per_cm": [3549, 3534, 3413, 1642, 1628, 1141, 464, 460, 284, 108], "change_of_zero_point_energy_on_adsorption_eV": 0.08}, "structure": {"about": "In Å, from the slab's nearest atom, with z along the outward normal.", "cell_ang": [[11.67, 0.0, 0.0], [0.0, 11.67, 0.0], [0.0, 0.0, 24.0]], "adsorbate": ["N -0.11 0.03 2.43", "H 0.61 -0.52 2.89", "H -0.04 0.98 2.78", "H -1.01 -0.34 2.72"], "nearest_atoms_of_the_slab": ["Zr 0.00 0.00 0.00", "N -2.25 -0.45 0.06", "N -0.45 2.25 0.06", "N 0.45 -2.25 0.06", "N 2.25 0.45 0.07", "Zr -1.80 -2.70 -0.08", "Zr 1.80 2.70 -0.08", "Zr 2.70 -1.80 -0.08", "Zr -2.70 1.80 -0.08", "Zr -4.49 -0.90 -0.07"]}}, "as_the_other_functionals_relaxed_it": {"rev-vdW-DF2": {"lattice_longer_by_percent": 0.0, "bond_from_its_N_to_Zr_ang": 2.44}, "vdW-DF2": {"lattice_longer_by_percent": 2.4, "bond_from_its_N_to_Zr_ang": 2.5}, "RPBE": {"lattice_longer_by_percent": 0.9, "bond_from_its_N_to_Zr_ang": 2.53}}, "orbital_levels_from_the_vacuum_eV": {"about": "An empty level within 1.2 eV of the vacuum is left out.", "r²SCAN+rVV10": {"free_adsorbate": {"highest_filled": -6.49}}}, "notes_on_the_results": {"doubts": ["In r²SCAN+rVV10, the DFT code gave the warning density_in_vacuum for the slab with the adsorbate.", "In rev-vdW-DF2, the DFT code gave the warning density_in_vacuum for the slab with the adsorbate.", "In vdW-DF2, the DFT code gave the warning density_in_vacuum for the slab with the adsorbate.", "In RPBE, the DFT code gave the warning density_in_vacuum for the slab with the adsorbate."]}, "runs_below": "They are those on the slab with its adsorbate, and any that ran out of memory. The references' had like inputs, and are left out with their warnings. The first steps were stopped after six on purpose, which the DFT code can call a failure.", "run_times": ["relaxations with a learned potential, and not DFT (108 atoms): 15 s on one shared H100.", "search for poses with the learned potential PET-MAD-S 1.6.0 and D3 (108 atoms): 889 s on 16 vCPUs (AMD EPYC).", "r²SCAN+rVV10 first steps from several poses in the DFT code (108 atoms): 1,113 s on 8 vCPUs (AMD EPYC).", "r²SCAN+rVV10 relaxation (108 atoms): 113 s on 8 vCPUs (AMD EPYC).", "r²SCAN+rVV10 forces at displaced structures, for vibrations, in the DFT code, 2 runs (108 atoms): 1,262 to 1,993 s each on 8 vCPUs (AMD EPYC).", "r²SCAN+rVV10 single point, 3 runs (108 atoms): 309 to 493 s each on 16 vCPUs (AMD EPYC).", "rev-vdW-DF2 relaxation (108 atoms): 546 s on 8 vCPUs (Intel Xeon).", "rev-vdW-DF2 single point (108 atoms): 131 s on 16 vCPUs (AMD EPYC).", "vdW-DF2 relaxation (108 atoms): 496 s on 8 vCPUs (AMD EPYC).", "vdW-DF2 single point (108 atoms): 105 s on 16 vCPUs (AMD EPYC).", "RPBE relaxation (108 atoms): 374 s on 8 vCPUs (AMD EPYC).", "RPBE single point (108 atoms): 84 s on 16 vCPUs (AMD EPYC)."]}